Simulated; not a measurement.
{"formula": "TlCu2ZrF8", "space_group": "C2/m", "property": "magnetic ground state among collinear orders", "method": {"name": "r²SCAN+U (U = 3 eV on Cu)", "program": "dft", "known_error": "It can choose the wrong order, or give one to a crystal that really has none, and on three antiferromagnets of divalent Cu in our tests, r²SCAN with a U made the strongest coupling 1.3 to 1.9 times the measured one. Its competing phases and elements may have used any of our builds. Put on one zero, their energies agreed within 0.13 meV per atom in nine of ten, but about one magnetic run in fifty ended in another state."}, "notes": ["The moments are spins alone, and a site's is that within a sphere whose radius is about 0.4 of its atom's shortest bond.", "A label such as F2 counts that element's sites, in the structure's order.", "The values with spin–orbit coupling rest on a further run, with no atom moved and the spins started along c. All the others leave it out."], "caution": "Some of these results are doubtful; see the notes after them.", "values": {"magnetic_order": "ferromagnetic", "kind_of_order_is_decided_in_this_method": false, "net_moment_μB_per_formula_unit": 1.0, "magnetisation_T": 0.06, "site_moments_μB": {"Cu": 0.41, "F2": 0.05}, "spin_polarisation_at_fermi_level_percent": -100, "whole_band_gap_of_the_insulating_spin_eV": 4.45, "with_spin_orbit": {"sizes_of_spin_moments_μB": {"Cu": 0.41}, "net_spin_moment_μB_per_formula_unit": 0.99}, "without_it_on_the_same_k_points": {"sizes_of_spin_moments_μB": {"Cu": 0.41}, "net_spin_moment_μB_per_formula_unit": 1.0}, "list_of_orders": [{"order": "parallel spins", "energy_meV_per_magnetic_atom": 0}, {"order": "spins opposed in none of the Cu–Cu pairs at 3.11 Å, none at 4.88 Å and all at 5.17 Å", "energy_meV_per_magnetic_atom": 0.1}, {"order": "spins opposed in none of the Cu–Cu pairs at 3.11 Å, all at 4.88 Å and half at 5.17 Å", "energy_meV_per_magnetic_atom": 0.3}, {"order": "spins opposed in none of the Cu–Cu pairs at 3.11 Å, none at 4.88 Å and half at 5.17 Å", "energy_meV_per_magnetic_atom": 0.7}, {"order": "spins opposed in all of the Cu–Cu pairs at 3.11 Å, none at 4.88 Å and all at 5.17 Å", "energy_meV_per_magnetic_atom": 30}]}, "structure": {"cell": {"a": 8.105, "b": 6.425, "c": 7.885, "beta": 109.3}, "sites": [["Tl", "2a", 0, 0, 0], ["Cu", "4i", 0.4595, 0, 0.7932], ["Zr", "2c", 0, 0, 0.5], ["F", "4i", 0.2621, 0, 0.5616], ["F", "4i", 0.3401, 0, 0.9856], ["F", "8j", 0.027, 0.2171, 0.6917]], "relaxed_in": "r²SCAN+U (U = 3 eV on Cu)", "starting_structure": "a calculated one from the Alexandria database"}, "ground_state": {"method": "r²SCAN+U", "program": "dft", "energy_above_hull_meV_per_atom": 127}, "notes_on_the_results": {"notes": ["By their coarse meshes of k-points, the list's energies can be several meV off.", "The polarisation is averaged over about 0.1 eV, and is negative since it favours the minority spin.", "The lowest calculated mixture of competing phases rests on the fitted energy of Cu, with which that metal's compounds are usually off by 0.1 eV for each of its atoms, and seldom by over 0.3. Alloys and other metal-rich compounds of Cu are left out in r²SCAN+U, and one of them might lower the mixture.", "The magnetic order is undecided, since the lowest states are too close to rank with confidence. One of them has opposed spins and no net moment, and the values are for another.", "This is the lowest state found from 16 collinear starts. The list's distances and energies, per Cu, are from rougher runs with fewer k-points, on the structure relaxed from parallel spins. With the full k-points, and relaxed only where that promised a gain, the best other state lies 0.1 meV per Cu higher. The list leaves out further states, from +1.2 up.", "The electrons with a U may settle in several states, and this is the lowest that a search found in this cell.", "The ground state's Fermi level lies about 0.2 eV above a gap of about 1.9 eV, with 1 electron between them for every 12 atoms, and about 0.2 eV below a gap of about 2.1 eV, with 1 hole between them for every 12 atoms. It is a half-metal, with its gap in the majority spin.", "The crystal comes out as a metal with its U, which suits insulators: a U favours moments, and an order of charges or orbitals that would open a gap can be missed."]}}